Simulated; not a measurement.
{"formula": "MgIn6WO12", "space_group": "P-1", "property": "lattice thermal conductivity", "of": {"temperature_K": 600}, "method": {"name": "the phonons' Boltzmann equation with three-phonon, four-phonon and isotope scattering but none by spins, and wave-like tunnelling between branches, on forces from r²SCAN+U", "program": "The DFT code, phono3py 4.13 and FourPhonon 1.3, with our own scripts for the force constants", "known_error": "Our test against measurement left out runs that failed such a check."}, "notes": ["The crystal is taken as perfectly ordered, and any mixing of its elements on one kind of site, as in a solid solution, would usually lower the conductivity, and greatly if their masses differ widely.", "The forces are those of the antiferromagnetic state that was calculated, at 0 K. Heat that the spins carry is left out, and so is their scattering of phonons. That scattering would lower the lattice's part, above all where the spins are disordered. In our test at 300 K, MnF₂, MnO and MnTe, and NiO and Fe₂O₃ with a U, came out at 0.7 to 1.4 times their measured conductivities, but Cr₂O₃ at 3.4 times.", "An element's sites are numbered in the order in which the structure lists them.", "Wavevectors q are in the reciprocal axes of the conventional cell.", "The values leave out spin–orbit coupling.", "The remaining notes are on the crystal's structure and ground state.", "The crystal's structure is within 0.1 Å of space group R-3.", "The gap in r²SCAN+U may be too narrow, but a U on Mo or W can also open a gap in a crystal that is really a metal.", "The magnetic orders were compared without spin–orbit coupling, which is strong on W, and can change which is lowest.", "r²SCAN+U can choose the wrong magnetic order, or give one to a crystal that really has none.", "With a U, an order of the d orbitals can distort a crystal far more than it really does."], "caution": "Some of these results are doubtful; see the notes after them.", "values": {"conductivity_W_per_m_K": null}, "structure": {"cell": {"a": 6.303, "b": 6.316, "c": 6.351, "alpha": 92.33, "beta": 91.85, "gamma": 91.74}, "sites": [["Mg", "1a", 0, 0, 0], ["In", "2i", 0.0569, 0.7613, 0.574], ["In", "2i", 0.2414, 0.4252, 0.9444], ["In", "2i", 0.4253, 0.9418, 0.2377], ["W", "1h", 0.5, 0.5, 0.5], ["O", "2i", 0.0433, 0.6879, 0.8964], ["O", "2i", 0.0967, 0.9524, 0.3101], ["O", "2i", 0.1993, 0.4241, 0.5811], ["O", "2i", 0.3079, 0.0959, 0.9568], ["O", "2i", 0.424, 0.8046, 0.5679], ["O", "2i", 0.4302, 0.5866, 0.1918]], "relaxed_in": "r²SCAN+U (U = 3 eV on W)", "starting_structure": "a calculated one from the Materials Project"}, "ground_state": {"method": "r²SCAN+U", "program": "dft", "energy_above_hull_meV_per_atom": 57, "magnetic_order": "antiferromagnetic"}, "notes_on_the_results": {"notes": ["Those differ slightly, which adds to the error of any difference between the runs, and can by itself fail a check.", "The conductivity isn't settled, since the fitted force constants miss the cubic forces by 25.9%, where the limit is 25%. That is a failure of the fit, which in a magnet or a metal can come of the electrons changing their state as the atoms move.", "The solution itself came to 3.12 W/(m K), as a mean over directions. That and the figures below may be far off, and count as no values. The force constants were fitted to the forces in 70 randomly displaced supercells, with Born charges found by perturbation theory with PBEsol+U, on the crystal as relaxed in that, with a U of 6.2 eV on W.", "By direction, the solution came to 3.05 W/(m K) along a, 3.18 along b and 3.22 along c, and its principal values are 2.35, 3.46 and 3.56. The lowest lies 49° from the normal to b and c.", "The heat capacity is 3.08 MJ/(m³ K). In displacements as large as classical thermal motion's, the cubic forces are 23% of the harmonic ones. The strongest bonds set that figure, which says little of a loosely held atom. Over all the modes, most of which carry little heat, the phonons' widths are on average 5.5% of their frequencies. Four-phonon collisions make 8% of the scattering of those that carry the heat.", "Half of the heat is carried by phonons below 57 cm⁻¹, and nine tenths below 144, in a spectrum that reaches 684. Half is carried by free paths of over 26 nm, in modes that hold 0.40% of the heat capacity. Half is carried by phonons that are faster than 2.8 km/s, and half by those that live longer than 7.2 ps. These medians follow whichever modes still carry the heat, so more scattering can raise them.", "By frequency, 26% of the heat is carried below 40 cm⁻¹, and from there, in steps of 20 cm⁻¹, the shares are 27, 21, 7, 4, 4, 3, 2 and 1%, with 5% above 200. By branch, counted from the lowest at each wavevector, the first 6 carry 23, 29, 26, 4, 1 and 1%, and the other 54 together 16%.", "These are the 8 modes with the largest shares of the heat on this mesh of 343 wavevectors, each with its number of equivalent wavevectors, its frequency, speed and lifetime, and their joint share: branch 3 at q = (0, 1/7, 0), ×2, 45 cm⁻¹, 5.9 km/s, 14 ps, 3.6%; branch 3 at q = (0, 0, 1/7), ×2, 44 cm⁻¹, 5.8 km/s, 15 ps, 3.6%; branch 3 at q = (1/7, 0, 0), ×2, 44 cm⁻¹, 5.8 km/s, 14 ps, 3.4%; branch 2 at q = (0, 1/7, 0), ×2, 24 cm⁻¹, 3.3 km/s, 36 ps, 2.9%; branch 2 at q = (0, 0, 1/7), ×2, 23 cm⁻¹, 3.1 km/s, 33 ps, 2.3%; branch 2 at q = (1/7, 0, 0), ×2, 25 cm⁻¹, 3.4 km/s, 27 ps, 2.3%; branch 1 at q = (0, 0, 1/7), ×2, 21 cm⁻¹, 2.8 km/s, 39 ps, 2.1%; branch 3 at q = (0, 1/7, −1/7), ×2, 64 cm⁻¹, 5.9 km/s, 9.2 ps, 2.1%. The modes nearest Γ also stand for the longer waves that the mesh misses, so their shares, and those of the lowest frequencies, depend on the mesh.", "It would be 7% higher without four-phonon scattering, the same with one isotope of each element, and the same by relaxation times. Tunnelling between modes gives 22% of it, or 0.69 W/(m K), which is left out of the shares of the heat above. Our own correction for the longest sound waves, which phono3py's mesh samples poorly, gives 14% of the conductivity. In grains of 100 nm, whose walls scatter every phonon, it is 2.47 W/(m K), or 79% as much. That includes 0.69 W/(m K) of tunnelling, which was calculated again with the walls' scattering added to the modes' widths. Of the heat in those grains, tunnelling aside, half is carried below 64 cm⁻¹ and nine tenths below 162, and the lowest three branches carry 70%. With tunnelling, the conductivity within such a grain is 2.44 W/(m K) along a, 2.50 along b and 2.54 along c. Tunnelling isn't calculated again for the mean values without four-phonon scattering and with one isotope of each element, but is held at 0.69 W/(m K).", "By the fitted force constants, the lowest optical mode at Γ is 93 cm⁻¹, with 80% of its kinetic energy on In (56% on In1 and 18% on In3) and 11% on O; and the lowest mode of the waves that double the cell, at q = (1/2, 0, 0), is 61 cm⁻¹, with 58% of its kinetic energy on In (31% on In3 and 24% on In2), 30% on W and 12% on O. A mode can be low because its atoms are heavy, so these shares needn't show which atom is held most loosely.", "At 600 K its phonons are strongly damped. Heat then also shifts their frequencies, which is left out, and can change the value by a third or more.", "A separate calculation of its harmonic spectrum, by frozen waves, found no imaginary mode at its own wavevectors.", "The remaining notes are on the crystal's structure and ground state.", "The crystal's relaxation began in space group R-3 with 20 atoms in the primitive cell, and didn't keep that symmetry.", "Learned potentials relaxed some other structures of this formula and put them higher, and DFT didn't calculate them, so one may still be lower.", "The lowest calculated mixture of competing phases rests on the fitted energy of W, with which that metal's compounds are usually off by 0.1 eV for each of its atoms, and seldom by over 0.3. Alloys and other metal-rich compounds of W are left out in r²SCAN+U, and one of them might lower the mixture."]}, "run_times": {"this_property": ["Drawing of randomly displaced supercells: 6 s on 4 vCPUs (Intel Xeon).", "r²SCAN+U single point, 70 runs (spin-polarised): from 1.7 min (120 atoms, 4 k-points) to 37 min (200 atoms, 9 k-points) on 16 vCPUs, summing to 14 h.", "r²SCAN+U single point, 3 runs (200 atoms, 12 k-points, spin-polarised): 19 to 35 min each on 32 vCPUs (Intel Xeon), summing to 89 min.", "r²SCAN+U single point (200 atoms, 4 k-points, spin-polarised): 49 min on 16 vCPUs (Intel Xeon).", "PBEsol+U single point, 4 runs (40 atoms, spin-polarised): from 7 s (24 k-points) to 60 s (96 k-points) on 16 vCPUs, summing to 2.3 min.", "PBEsol+U search for the lowest filling of the orbitals (40 atoms, 6 k-points, spin-polarised, light settings): 2.4 min on 4 vCPUs (AMD EPYC).", "PBEsol+U relaxation (40 atoms, 40 k-points, spin-polarised, 6 steps): 33 s on 16 vCPUs (AMD EPYC).", "PBEsol+U single point with band energies, 3 runs (40 atoms, 72 k-points, spin-polarised): from 21 s (bands at 15 k-points) to 4.0 min (bands at 143 k-points) on 16 vCPUs, summing to 4.8 min.", "PBEsol+U DFPT permittivity and Born charges with their ground state (40 atoms, 48 k-points, further k-points of its own for the field's response, spin-polarised): 6.2 min on 16 vCPUs (AMD EPYC).", "phono3py and FourPhonon, phonon Boltzmann transport with three-phonon scattering and randomly sampled four-phonon processes, after a fit of force constants to given forces (20 atoms, 343 three-phonon q-points): 16 min on 16 vCPUs (AMD EPYC).", "Together these used 288 vCPU-hours."]}}